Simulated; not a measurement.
{"formula": "V2O5", "space_group": "C2/c", "property": "core-level shift in X-ray photoemission", "of": {"line": "O 1s", "reference": "IrO₂, in space group 136"}, "method": {"name": "r²SCAN without spin–orbit coupling, with a core electron taken out of one atom in a supercell of 84 atoms, and the valence electrons relaxed (ΔSCF). Our own script subtracts the reference crystal's result", "program": "VASP 6.6.1, with our DFT code and pydefect 0.10.1 for a charged supercell's images", "known_error": "In our tests on 16 lines of oxides with a gap, 11 shifts were 0.4 to 1.5 eV above the measured ones, by 1.1 on average, and the others, which were Ti's and those of the narrow-gap Bi₂O₂Se, were up to 0.8 below them."}, "notes": ["The hole leaves the supercell charged. The screening part includes a correction of +0.28 eV for its periodic images, with the electrons' permittivity of 5.7 to 10.5 that our DFT code gives in r²SCAN.", "Counted from the valence band's top, as the known error's measurements of such crystals are too, a shift tells as much of that top as of the atom's charge. Counted from the Fermi level, as most spectra are, the line would lie higher by up to that top's real distance from the conduction band. The top is r²SCAN's, whose error differs between kinds of state, so a small shift between two crystals with unlike tops may be the functional's.", "The sites of O are numbered as the structure lists them, and a value without a site is the mean over its atoms.", "A positive shift is a higher binding energy than the reference's. The initial-state part is from the level's depth in the ground state, and the screening part is positive where the hole is screened less well than in the reference. Satellites, vibrations and surfaces are left out.", "The level's depth is from the crystal's own cell, and the screening part from two runs of the supercell with the same settings, with the hole and without. There the hole's atom is a species of its own, and the others may have softer PAW files.", "The reference was calculated at its measured structure.", "The remaining notes are on the crystal's structure and ground state.", "A real form can lie above another if it is made at high pressure or temperature. DFT can also misrank two forms, as r²SCAN puts rutile above anatase, and hcp Co above bcc.", "The gap in r²SCAN is typically 20 to 30% too narrow, by our tests."], "caution": "The crystal's structure or ground state is in some doubt; see the notes after the results.", "structure": {"cell": {"a": 11.847, "b": 4.647, "c": 5.344, "beta": 103.82}, "sites": [["V", "8f", 0.1413, 0.239, 0.2401], ["O", "4e", 0, 0.1146, 0.25], ["O", "8f", 0.1094, 0.4378, 0.9822], ["O", "8f", 0.2039, 0.0679, 0.6327]], "relaxed_in": "r²SCAN", "starting_structure": "a calculated one from the Materials Project"}, "values": {"binding_energy_from_the_valence_band_top_eV": 527.89, "binding_energy_shift_eV": -2.11, "initial_state_part_eV": -2.67, "screening_part_eV": 0.56, "binding_energy_from_the_valence_band_top_by_site_eV": {"O1": 527.74, "O2": 528.07, "O3": 527.79}, "binding_energy_shift_by_site_eV": {"O1": -2.26, "O2": -1.93, "O3": -2.21}, "initial_state_part_by_site_eV": {"O1": -2.79, "O2": -2.45, "O3": -2.84}, "screening_part_by_site_eV": {"O1": 0.53, "O2": 0.51, "O3": 0.63}, "counted_from": "the valence band's top", "reference_counted_from": "the Fermi level"}, "ground_state": {"method": "r²SCAN", "program": "our DFT code", "energy_above_hull_meV_per_atom": 49, "magnetic_order": "none"}, "notes_on_the_results": {"notes": ["The remaining notes are on the crystal's structure and ground state.", "The crystal lies 49 meV per atom above another structure of this formula, one from our own calculations in space group P4/n.", "Another structure of this formula, a measured one (COD 2020756) in space group Pmmn, lies 37 meV per atom below the crystal."]}, "run_times": {"this_property": ["Our DFT code, r²SCAN DFPT permittivity and Born charges with their ground state (14 atoms, 128 k-points, further k-points of its own for the field's response): 11 s on 16 vCPUs (AMD EPYC).", "pydefect, image-charge correction: 1 s on 4 vCPUs (AMD EPYC).", "Its runs, timed or not, include those on its reference."]}}